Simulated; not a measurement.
{"formula": "BaIn11Ga", "space_group": "C2/m", "property": "Bader charges", "method": {"name": "r²SCAN, with Bader's analysis of the density", "program": "our DFT code", "known_error": "In our tests on over 100 crystals, our DFT code's and VASP's mean charges of an element differed by 0.01 e in the median, and by about 0.3 e at most, in perchlorates, where our DFT code's match a calculation with all the electrons."}, "notes": ["Sites are numbered by element in the order of the structure's list, and are given only where an element's atoms differ by 0.05 e or more.", "A Bader charge is not an oxidation state: in a salt it's usually smaller, and in an alloy it also counts how the atoms share the space.", "Our own script averages the atoms' charges, and gives any maximum of the density on a bond between two like atoms of a non-metal or metalloid to those atoms.", "Electrons between the atoms, as in an electride, count as an atom's unless the density has a maximum there."], "values": {"mean_charges_e": {"Ba": 1.26, "In": -0.09, "Ga": -0.24}, "charges_of_unlike_sites_e": {"In1": -0.11, "In2": -0.14, "In3": -0.12, "In4": -0.04}, "mean_basin_volumes_Å3": {"Ba": 30.5, "In": 27.8, "Ga": 21.7}}, "structure": {"cell": {"a": 6.241, "b": 14.167, "c": 8.391, "beta": 105.17}, "sites": [["Ba", "2a", 0, 0, 0], ["In", "2c", 0, 0, 0.5], ["In", "4e", 0.25, 0.25, 0], ["In", "8j", 0.1081, 0.3923, 0.2273], ["In", "8j", 0.1967, 0.1747, 0.3614], ["Ga", "2d", 0, 0.5, 0.5]], "relaxed_in": "r²SCAN", "starting_structure": "a calculated one from the Alexandria database"}, "ground_state": {"method": "r²SCAN", "program": "our DFT code", "energy_above_hull_meV_per_atom": 69, "magnetic_order": "none"}, "run_times": {"this_property": ["Our DFT code, r²SCAN single point with Bader charges (13 atoms, 288 k-points): 14 s on 16 vCPUs (AMD EPYC)."]}}